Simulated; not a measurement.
{"formula": "Pd2Sn", "space_group": "Pnma", "property": "band gap", "method": {"name": "HSE06, without phonons or spin–orbit coupling", "program": "dft", "known_error": "In our tests HSE06 closed several narrow gaps, of up to 0.3 eV, and an optical one of 0.75 eV. A zero can also be false where the real crystal has a lower symmetry."}, "values": {"band_gap_eV": 0.0, "band_gap_with_spin_orbit_eV": null}, "measured": ["Measured: band gap 0 eV (C37, a metal, no gap)."], "structure": {"cell": {"a": 5.715, "b": 4.329, "c": 8.156}, "sites": [["Pd", "4c", 0.0467, 0.25, 0.2082], ["Pd", "4c", 0.1717, 0.25, 0.5609], ["Sn", "4c", 0.2053, 0.25, 0.8887]], "relaxed_in": "r²SCAN", "starting_structure": "a calculated one from the Materials Project"}, "ground_state": {"method": "r²SCAN", "program": "dft", "energy_above_hull_meV_per_atom": 0, "band_gap_eV": 0.0, "band_gap_with_spin_orbit_eV": 0.0, "magnetic_order": "none"}, "notes_on_the_results": {"notes": ["HSE06 with spin–orbit coupling wasn't run, since so plain a metal would have no gap with it either."]}, "run_times": {"this_property": ["HSE06 single point with band energies (12 atoms, 108 k-points, bands at 7 k-points): 4.4 min on 16 vCPUs (AMD EPYC)."]}}